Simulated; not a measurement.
{"formula": "Cs2MoS4", "space_group": "Pnma", "property": "orbital make-up of the electronic states", "method": {"name": "r²SCAN+rVV10, with Löwdin's projections of the states", "program": "our DFT code", "known_error": "In our tests on 61 crystals, our DFT code and VASP agreed within 0.05 eV on a centre and 1 point on a share nine times in ten, but another choice of orbitals often changes a share by 10 to 60% of itself, and typically moves a centre by 0.1 eV, or by 0.3 for an early metal's d and 0.7 for a metal's p."}, "notes": ["Our DFT code projects the states on free atoms' orbitals, made orthogonal by Löwdin's method, and our own script averages over energy, so counts and shares are approximate.", "A shell's centre is the mean energy of the middle 80% of its filled states, over all its element's atoms, and its marks are the means around their 10% and 90% points. Its count includes its share of the bonds, so a formally empty shell has one too.", "Energies are from the valence-band top, and states are counted down to −17 eV. A shell may have gaps between its marks, so its centre is a mean and needn't be a level. Weight in a distant band can pull a mark far out, and the centre too.", "The shares of the highest filled and the lowest empty state are means over any states that are degenerate with them. Those within 0.3 eV can differ, since a flatter band nearby can outweigh that state.", "The rest of the states lies in shells that aren't named, such as most elements' outer s, or in no orbital, as between the atoms. Most metals' empty p shells aren't projected on, so their neighbours' counts and shares take in part of that weight.", "The empty d shell of Cs isn't projected on, so the other atoms' shares take in part of that weight.", "These states are calculated without spin–orbit coupling, which would split Cs 5p.", "The remaining notes are on the crystal's structure and ground state.", "The gap in r²SCAN+rVV10 is typically 20 to 30% too narrow, by our tests."], "structure": {"cell": {"a": 10.013, "b": 7.2, "c": 12.705}, "sites": [["Cs", "4c", 0.0377, 0.25, 0.168], ["Cs", "4c", 0.3405, 0.25, 0.8962], ["Mo", "4c", 0.2507, 0.25, 0.5786], ["S", "4c", 0.209, 0.25, 0.4097], ["S", "4c", 0.467, 0.25, 0.6073], ["S", "8d", 0.1611, 0.0034, 0.6492]], "relaxed_in": "r²SCAN+rVV10", "starting_structure": "a measured one from the Crystallography Open Database"}, "values": {"filled_shells": {"Cs 5p": {"electrons_per_atom": 6.0, "centre_eV": -7.16, "lower_mark_eV": -7.3, "upper_mark_eV": -6.8}, "Mo 4d": {"electrons_per_atom": 4.9, "centre_eV": null, "lower_mark_eV": null, "upper_mark_eV": -2.5}, "S 3p": {"electrons_per_atom": 4.6, "centre_eV": -1.56, "lower_mark_eV": -2.9, "upper_mark_eV": -0.2}}, "shares_within_0.3_eV_of_the_valence_band_top_percent": {"S 3p": 98, "Mo 4d": 1, "the rest": 2}, "shares_within_0.3_eV_of_the_conduction_band_bottom_percent": {"Mo 4d": 51, "S 3p": 40, "the rest": 9}, "shares_of_the_highest_filled_state_percent": {"S 3p": 99, "the rest": 1}, "shares_of_the_lowest_empty_state_percent": {"Mo 4d": 54, "S 3p": 34, "the rest": 13}}, "ground_state": {"method": "r²SCAN+rVV10", "program": "our DFT code", "energy_above_hull_meV_per_atom": 0, "magnetic_order": "none"}, "notes_on_the_results": {"notes": ["Part of Mo 4d lies far down, among the s bands, which pull its lower mark down to −7.6 eV, and can pull its centre too, which comes out at −2.84 eV, so neither is given as a value.", "The highest energy at which Cs 5p holds most of the states is −6.94 eV, and the next band begins 3.75 eV above that."]}, "run_times": {"this_property": ["Our DFT code, r²SCAN+rVV10 single point with density of states (28 atoms, 36 k-points, 240-point k-mesh for the density of states): 97 s on 16 vCPUs (AMD EPYC)."]}}